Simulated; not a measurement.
{"formula": "RbTl2Ni2F7", "space_group": "I4/mmm", "property": "orbital make-up of the electronic states", "method": {"name": "r²SCAN+U (U = 2.4 eV on Ni), with Löwdin's projections of the states", "program": "our DFT code", "known_error": "In our tests on eleven compounds of Cr to Ni, VASP's U, which acts on other orbitals than our DFT code's, gave the d states 1 to 9 points more of the valence edge, in one made the lowest empty state another band's, and moved the d states' centre up by up to 0.4 eV and the anion's p down by up to 0.6 in the five where those were compared, while another choice of orbitals often changes a share by 10 to 60% of itself."}, "notes": ["Our DFT code projects the states on free atoms' orbitals, made orthogonal by Löwdin's method, and our own script averages over energy, so counts and shares are approximate.", "A shell's centre is the mean energy of the middle 80% of its filled states, over all its element's atoms, and its marks are the means around their 10% and 90% points. Its count includes its share of the bonds, so a formally empty shell has one too.", "What a shell has below the lowest energy that is counted, as in the 2s bands of N, O and F, is left out, so its count can be short.", "Energies are from the valence-band top, and states are counted down to −12 eV, or −17 for Rb 4p and Tl 6s. A shell may have gaps between its marks, so its centre is a mean and needn't be a level. Weight in a distant band can pull a mark far out, and the centre too.", "The U lowers the filled states of the shell that it acts on and raises the empty ones, so these figures depend on its size.", "The shares of the highest filled and the lowest empty state are means over any states that are degenerate with them. Those within 0.3 eV can differ, since a flatter band nearby can outweigh that state.", "The rest of the states lies in shells that aren't named, such as most elements' outer s, or in no orbital, as between the atoms. Most metals' empty p shells aren't projected on, so their neighbours' counts and shares take in part of that weight.", "These states are calculated without spin–orbit coupling, which would split Rb 4p and Tl 6p.", "The remaining notes are on the crystal's structure and ground state.", "In our tests on five chlorides and bromides, the gap in r²SCAN with a U was up to 1.5 eV too narrow. We have tested no fluoride, whose gap may be several eV too narrow.", "With spin–orbit coupling a gap in r²SCAN+U is usually too narrow, so it needn't be nearer the real one than the gap without.", "r²SCAN+U can choose the wrong magnetic order, or give one to a crystal that really has none."], "values": {"filled_shells": {"Rb 4p": {"electrons_per_atom": 6.0, "centre_eV": -8.08, "lower_mark_eV": -8.3, "upper_mark_eV": -7.1}, "Tl 6s": {"electrons_per_atom": 1.8, "centre_eV": -2.22, "lower_mark_eV": -4.8, "upper_mark_eV": -0.2}, "Tl 6p": {"electrons_per_atom": 0.5, "centre_eV": -3.15, "lower_mark_eV": -4.8, "upper_mark_eV": -1.1}, "Ni 3d": {"electrons_per_atom": 8.1, "centre_eV": -2.12, "lower_mark_eV": -5.0, "upper_mark_eV": -0.7}, "F 2p": {"electrons_per_atom": 5.7, "centre_eV": -2.96, "lower_mark_eV": -5.0, "upper_mark_eV": -1.2}}, "shares_within_0.3_eV_of_the_valence_band_top_percent": {"F 2p": 45, "Tl 6s": 36, "Ni 3d": 16, "Tl 6p": 1, "the rest": 1}, "shares_within_0.3_eV_of_the_conduction_band_bottom_percent": {"Ni 3d": 44, "Tl 6p": 41, "F 2p": 4, "Tl 6s": 2, "the rest": 10}, "shares_of_the_highest_filled_state_percent": {"F 2p": 48, "Tl 6s": 40, "Ni 3d": 11, "Tl 6p": 1, "the rest": 1}, "shares_of_the_lowest_empty_state_percent": {"Tl 6p": 51, "Ni 3d": 33, "F 2p": 3, "Tl 6s": 1, "the rest": 12}}, "structure": {"cell": {"a": 4.058, "c": 22.233}, "sites": [["Rb", "2a", 0, 0, 0], ["Tl", "4e", 0, 0, 0.1857], ["Ni", "4e", 0, 0, 0.4081], ["F", "2b", 0, 0, 0.5], ["F", "4e", 0, 0, 0.3193], ["F", "8g", 0, 0.5, 0.0924]], "relaxed_in": "r²SCAN+U (U = 2.4 eV on Ni)", "starting_structure": "a calculated one from the Alexandria database"}, "ground_state": {"method": "r²SCAN+U", "program": "our DFT code", "energy_above_hull_meV_per_atom": 0, "magnetic_order": "antiferromagnetic"}, "notes_on_the_results": {"notes": ["The highest energy at which Rb 4p holds most of the states is −7.84 eV, and the next band begins 1.90 eV above that."]}, "run_times": {"this_property": ["Our DFT code, r²SCAN+U single point with density of states (24 atoms, 5×5×5 k-mesh, 10×10×10 k-mesh for the density of states, spin-polarised): 6.7 min on 16 vCPUs (Intel Xeon)."]}}